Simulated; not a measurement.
{"formula": "BaGa2GeSe6", "space_group": "P1", "property": "effective masses", "method": {"name": "r²SCAN+rVV10 without spin–orbit coupling or phonons, as the bare bands' conductivity masses, averaged over each edge's carriers at 300 K", "program": "The DFT code and BoltzTraP2 26.3.1", "known_error": "In our tests against HSE06 with spin–orbit coupling, r²SCAN's mean masses were 8% off for the electrons of 12 semiconductors and 13% off for the holes of nine, which were mostly too light."}, "notes": ["A carrier's mass is the harmonic mean over directions.", "The distance to the next band is the least at one k-point, among the states within 0.1 eV of the edge.", "Coordinates of k are in the reciprocal axes of the conventional cell.", "The remaining notes are on the crystal's structure and ground state.", "The gap in r²SCAN+rVV10 is typically 20 to 30% too narrow, by our tests."], "structure": {"cell": {"a": 6.482, "b": 6.543, "c": 6.621, "alpha": 99.33, "beta": 102.23, "gamma": 99.08}, "sites": [["Ba", "1a", 0, 0, 0], ["Ga", "1a", 0.5412, 0.394, 0.8313], ["Ga", "1a", 0.806, 0.5329, 0.4162], ["Ge", "1a", 0.389, 0.8206, 0.5576], ["Se", "1a", 0.1259, 0.5893, 0.2783], ["Se", "1a", 0.2496, 0.1347, 0.5843], ["Se", "1a", 0.4455, 0.7372, 0.8956], ["Se", "1a", 0.5755, 0.2554, 0.1467], ["Se", "1a", 0.7219, 0.881, 0.4672], ["Se", "1a", 0.8866, 0.4474, 0.7573]], "relaxed_in": "r²SCAN+rVV10", "starting_structure": "a calculated one from the Materials Project"}, "values": {"electron_mass_mₑ": 0.92, "electron_masses_by_direction_mₑ": {"at 17° from the normal to the ab plane": 0.47, "at 20° from [110]": 1.2, "at 13° from [1−10]": 3.3}, "electron_density_of_states_mass_mₑ": 2.9, "effective_density_of_conduction_states_at_300_K_per_cm3": 1.2e+20, "conduction_bottom_at": "near k = (0.21, 0.41, −0.45)", "distance_to_the_next_conduction_band_eV": 0.49, "hole_mass_mₑ": 1.1, "hole_masses_by_direction_mₑ": {"at 22° from the normal to the ac plane": 0.53, "at 17° from [1−11]": 1.7, "at 13° from [10−1]": 2.7}, "hole_density_of_states_mass_mₑ": 2.7, "effective_density_of_valence_states_at_300_K_per_cm3": 1.1e+20, "valence_top_at": "Γ", "distance_to_the_next_valence_band_eV": 0.12}, "ground_state": {"method": "r²SCAN+rVV10", "program": "dft", "energy_above_hull_meV_per_atom": 0, "magnetic_order": "none"}, "run_times": {"this_property": ["r²SCAN+rVV10 single point with band energies, 5 runs (10 atoms, 48 k-points): from 21 s (bands at 122 k-points) to 33 s (bands at 320 k-points) on 16 vCPUs (AMD EPYC), summing to 2.4 min.", "r²SCAN+rVV10 single point with band energies (10 atoms, 48 k-points, bands at 1 k-point): 15 s on 4 vCPUs (AMD EPYC).", "BoltzTraP2, band interpolation and Boltzmann transport (10 atoms, 4 bands, 639 irreducible k-points): 9 s on 4 vCPUs (Intel Xeon).", "Together these used 40 vCPU-minutes."]}}